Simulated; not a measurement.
{"formula": "(H3O)LiSO4", "space_group": "Pna2_1", "property": "phonon spectrum", "method": {"name": "harmonic phonons by finite displacements in r²SCAN", "program": "The DFT code for the forces and phonopy 4.13 for the interpolation, with our own scripts for the force constants and sums", "known_error": "In our tests of r²SCAN on insulators without moments, the highest optical frequency at Γ, without any longitudinal shift, was typically 1.3% from the measured one (91 crystals) and the entropy at 298 K 1.2% (62), with nine in ten within about 6 and 4%, but one soft polar mode was 30% too low."}, "notes": ["The force constants are from frozen waves at 8 distinct wavevectors, on a superlattice that is at least 11 Å across.", "The LO–TO splitting is from Born charges and ε∞ found by perturbation theory with r²SCAN.", "The optical frequencies at Γ are without the shift of the longitudinal modes.", "The sums over the modes are given whether or not the crystal survives to each temperature, and leave out anharmonicity and thermal expansion.", "An instability between the calculated wavevectors could be missed, as could a weak one to a uniform strain.", "The Debye temperature is that of a Debye spectrum with the same mean frequency, and can lie far from the usual one, which rests on the sound waves.", "The dispersion's lines are in the reciprocal axes of the conventional cell, and run from Γ up to the wave that doubles the primitive cell. A point with * is interpolated, which is least sure for the lowest branches, and can make a real mode imaginary. At ζ = 0 the longitudinal modes have their shift for that direction. Only the lowest and the highest modes are listed, and … stands for the rest.", "Wavevectors q are in the reciprocal axes of the conventional cell.", "The remaining notes are on the crystal's structure and ground state.", "The gap in r²SCAN is typically 20 to 30% too narrow, by our tests."], "caution": "Some of these results are doubtful; see the notes after them.", "values": {"has_imaginary_modes": null, "highest_frequency_cm-1": 3019, "optical_frequencies_at_gamma_cm-1": [25, 75, 76, 86, 87, 97, 98, 103, 113, 120, 129, 132, 133, 136, 137, 142, 157, 158, 164, 169, 185, 192, 198, 199, 202, 237, 248, 255, 257, 286, 294, 296, 305, 308, 317, 330, 336, 385, 387, 397, 398, 415, 423, 431, 442, 447, 456, 465, 471, 487, 496, 497, 498, 600, 604, 604, 606, 615, 625, 631, 631, 638, 638, 648, 650, 715, 716, 725, 730, 803, 803, 806, 810, 873, 876, 883, 892, 982, 983, 984, 992, 1018, 1032, 1046, 1047, 1080, 1093, 1095, 1109, 1111, 1113, 1130, 1140, 1200, 1200, 1231, 1232, 1627, 1629, 1642, 1659, 1671, 1673, 1682, 1684, 2528, 2553, 2584, 2628, 2858, 2862, 2891, 2951, 2984, 2989, 2990, 3008], "highest_longitudinal_frequency_at_gamma_cm-1": 3019, "frequencies_at_zone_boundary_cm-1": {"q = (0, 1/2, 0)": [46, 46, 61, 61, 80, 80, 88, 88, 102, 102, 108, 108, 111, 111, 130, 130, 140, 140, 150, 150, 158, 158, 174, 174, 185, 185, 203, 203, 243, 243, 260, 260, 288, 288, 303, 303, 314, 314, 350, 350, 392, 392, 394, 394, 423, 423, 441, 441, 459, 459, 466, 466, 492, 492, 509, 509, 600, 600, 607, 607, 622, 622, 638, 638, 642, 642, 646, 646, 716, 716, 727, 727, 807, 807, 810, 810, 875, 875, 887, 887, 987, 987, 987, 987, 1024, 1024, 1058, 1058, 1087, 1087, 1100, 1100, 1117, 1117, 1130, 1130, 1215, 1215, 1254, 1254, 1628, 1628, 1651, 1651, 1673, 1673, 1683, 1683, 2535, 2535, 2629, 2629, 2876, 2876, 2962, 2962, 2983, 2983, 3007, 3007], "q = (1/2, 0, 0)": [47, 47, 54, 54, 80, 80, 88, 88, 90, 90, 103, 103, 121, 121, 129, 129, 140, 140, 152, 152, 163, 163, 182, 182, 186, 186, 201, 201, 234, 234, 262, 262, 281, 281, 301, 301, 325, 325, 350, 350, 390, 390, 398, 398, 430, 430, 441, 441, 454, 454, 466, 466, 490, 490, 501, 501, 604, 604, 605, 605, 620, 620, 633, 633, 642, 642, 651, 651, 719, 719, 725, 725, 803, 803, 807, 807, 880, 880, 891, 891, 984, 984, 993, 993, 1023, 1023, 1059, 1059, 1084, 1084, 1110, 1110, 1116, 1116, 1164, 1164, 1202, 1202, 1229, 1229, 1636, 1636, 1646, 1646, 1677, 1677, 1678, 1678, 2549, 2549, 2657, 2657, 2861, 2861, 2938, 2938, 2987, 2987, 3014, 3014], "q = (1/2, 1/2, 0)": [54, 54, 54, 54, 79, 79, 89, 89, 100, 100, 108, 108, 118, 118, 123, 123, 135, 135, 157, 157, 162, 162, 186, 186, 188, 188, 194, 194, 236, 236, 260, 260, 283, 283, 299, 299, 331, 331, 346, 346, 390, 390, 394, 394, 426, 426, 436, 436, 452, 452, 458, 458, 499, 499, 512, 512, 602, 602, 605, 605, 628, 628, 636, 636, 639, 639, 646, 646, 721, 721, 724, 724, 806, 806, 806, 806, 883, 883, 884, 884, 986, 986, 990, 990, 1023, 1023, 1056, 1056, 1095, 1095, 1097, 1097, 1125, 1125, 1127, 1127, 1223, 1223, 1237, 1237, 1641, 1641, 1643, 1643, 1677, 1677, 1678, 1678, 2547, 2547, 2631, 2631, 2884, 2884, 2931, 2931, 2998, 2998, 3006, 3006], "q = (0, 0, 1/2)": [66, 66, 71, 71, 96, 96, 99, 99, 101, 101, 114, 114, 127, 127, 127, 127, 148, 148, 149, 149, 170, 170, 171, 171, 195, 195, 195, 195, 246, 246, 256, 256, 289, 289, 291, 291, 317, 317, 319, 319, 398, 398, 400, 400, 417, 417, 453, 453, 458, 458, 463, 463, 491, 491, 496, 496, 603, 603, 604, 604, 619, 619, 625, 625, 646, 646, 650, 650, 717, 717, 728, 728, 804, 804, 812, 812, 875, 875, 884, 884, 985, 985, 987, 987, 1048, 1048, 1055, 1055, 1081, 1081, 1096, 1096, 1128, 1128, 1152, 1152, 1217, 1217, 1227, 1227, 1628, 1628, 1649, 1649, 1672, 1672, 1683, 1683, 2537, 2537, 2597, 2597, 2886, 2886, 2887, 2887, 2995, 2995, 3001, 3001], "q = (1/2, 1/2, 1/2)": [69, 69, 71, 71, 81, 81, 100, 100, 106, 106, 111, 111, 120, 120, 135, 135, 146, 146, 152, 152, 167, 167, 177, 177, 196, 196, 197, 197, 243, 243, 248, 248, 284, 284, 298, 298, 320, 320, 322, 322, 395, 395, 398, 398, 428, 428, 439, 439, 458, 458, 458, 458, 500, 500, 508, 508, 603, 603, 604, 604, 621, 621, 627, 627, 645, 645, 647, 647, 721, 721, 723, 723, 808, 808, 809, 809, 879, 879, 882, 882, 984, 984, 986, 986, 1038, 1038, 1043, 1043, 1078, 1078, 1110, 1110, 1122, 1122, 1144, 1144, 1210, 1210, 1241, 1241, 1639, 1639, 1640, 1640, 1677, 1677, 1678, 1678, 2561, 2561, 2587, 2587, 2860, 2860, 2923, 2923, 2986, 2986, 3006, 3006], "q = (0, 1/2, 1/2)": [71, 71, 76, 76, 95, 95, 97, 97, 104, 104, 115, 115, 121, 121, 129, 129, 141, 141, 156, 156, 165, 165, 177, 177, 191, 191, 196, 196, 247, 247, 252, 252, 284, 284, 299, 299, 316, 316, 320, 320, 392, 392, 406, 406, 420, 420, 450, 450, 453, 453, 470, 470, 487, 487, 507, 507, 600, 600, 607, 607, 616, 616, 634, 634, 645, 645, 647, 647, 717, 717, 728, 728, 803, 803, 813, 813, 875, 875, 884, 884, 984, 984, 988, 988, 1038, 1038, 1062, 1062, 1083, 1083, 1098, 1098, 1118, 1118, 1142, 1142, 1210, 1210, 1244, 1244, 1627, 1627, 1650, 1650, 1673, 1673, 1684, 1684, 2538, 2538, 2600, 2600, 2859, 2859, 2926, 2926, 2987, 2987, 3006, 3006], "q = (1/2, 0, 1/2)": [73, 73, 73, 73, 94, 94, 94, 94, 110, 110, 110, 110, 128, 128, 128, 128, 151, 151, 151, 151, 171, 171, 171, 171, 191, 191, 191, 191, 247, 247, 247, 247, 290, 290, 290, 290, 320, 320, 320, 320, 396, 396, 396, 396, 445, 445, 445, 445, 457, 457, 457, 457, 495, 495, 495, 495, 603, 603, 603, 603, 622, 622, 622, 622, 647, 647, 647, 647, 722, 722, 722, 722, 808, 808, 808, 808, 880, 880, 880, 880, 985, 985, 985, 985, 1042, 1042, 1042, 1042, 1092, 1092, 1092, 1092, 1144, 1144, 1144, 1144, 1221, 1221, 1221, 1221, 1640, 1640, 1640, 1640, 1678, 1678, 1678, 1678, 2574, 2574, 2574, 2574, 2887, 2887, 2887, 2887, 2998, 2998, 2998, 2998]}, "dispersion_cm-1": {"(ζ, 0, 0)": {"ζ = 0": [0, 0, 0, 25, 75, 76, 86, 87, 97, 98, 105, 113, 120, 129, 132, 133, 136, "…", 2951, 2984, 2990, 3008, 3017], "ζ = 1/4*": [27, 30, 39, 51, 73, 79, 83, 87, 91, 94, 103, 112, 120, 126, 131, "…", 2947, 2985, 2989, 3011, 3017], "ζ = 1/2": [47, 47, 54, 54, 80, 80, 88, 88, 90, 90, 103, 103, 121, 121, 129, 129, 140, 140, 152, 152, 163, 163, 182, 182, 186, 186, 201, 201, 234, 234, "…", 2657, 2657, 2861, 2861, 2938, 2938, 2987, 2987, 3014, 3014]}, "(0, ζ, 0)": {"ζ = 0": [0, 0, 0, 25, 76, 76, 86, 87, 97, 98, 103, 113, 120, 129, 132, 133, 137, "…", 2968, 2984, 2989, 2990, 3019], "ζ = 1/4*": [27, 30, 46, 54, 75, 83, 84, 84, 96, 100, 102, 111, 119, 128, 131, "…", 2967, 2982, 2988, 2997, 3015], "ζ = 1/2": [46, 46, 61, 61, 80, 80, 88, 88, 102, 102, 108, 108, 111, 111, 130, 130, 140, 140, 150, 150, 158, 158, 174, 174, 185, 185, 203, 203, 243, 243, "…", 2629, 2629, 2876, 2876, 2962, 2962, 2983, 2983, 3007, 3007]}, "(0, 0, ζ)": {"ζ = 0": [0, 0, 0, 25, 75, 77, 86, 87, 97, 98, 103, 113, 120, 129, 132, 136, 137, "…", 2951, 2984, 2989, 3001, 3008], "ζ = 1/4*": [39, 42, 57, 59, 79, 86, 95, 97, 99, 101, 111, 113, 124, 125, 131, "…", 2922, 2991, 2995, 2999, 3005], "ζ = 1/2": [66, 66, 71, 71, 96, 96, 99, 99, 101, 101, 114, 114, 127, 127, 127, 127, 148, 148, 149, 149, 170, 170, 171, 171, 195, 195, 195, 195, 246, 246, "…", 2597, 2597, 2886, 2886, 2887, 2887, 2995, 2995, 3001, 3001]}}, "density_of_states": {"bin_width_cm-1": 200, "percent_of_modes": [23, 13, 11, 13, 10, 10, 3, 0, 7, 0, 0, 0, 2, 1, 5, 1]}, "mean_frequency_cm-1": 837, "mean_frequency_by_element_cm-1": {"Li": 387, "H": 1610, "S": 683, "O": 494}, "debye_temperature_of_the_mean_frequency_K": 1605, "widest_gap_cm-1": 844, "branch_groups": [{"branches": 28, "range_cm-1": [0, 211], "kinetic_energy_percent": {"O": 81, "S": 13}}, {"branches": 4, "range_cm-1": [234, 269], "kinetic_energy_percent": {"O": 86}}, {"branches": 8, "range_cm-1": [281, 366], "kinetic_energy_percent": {"O": 48, "Li": 44}}, {"branches": 12, "range_cm-1": [385, 477], "kinetic_energy_percent": {"O": 49, "Li": 48}}, {"branches": 4, "range_cm-1": [487, 519], "kinetic_energy_percent": {"O": 70, "Li": 27}}, {"branches": 4, "range_cm-1": [599, 607], "kinetic_energy_percent": {"O": 75, "S": 21}}, {"branches": 8, "range_cm-1": [615, 655], "kinetic_energy_percent": {"O": 71, "S": 18}}, {"branches": 4, "range_cm-1": [715, 730], "kinetic_energy_percent": {"H": 91}}, {"branches": 4, "range_cm-1": [803, 817], "kinetic_energy_percent": {"H": 93}}, {"branches": 4, "range_cm-1": [873, 893], "kinetic_energy_percent": {"H": 92}}, {"branches": 4, "range_cm-1": [982, 993], "kinetic_energy_percent": {"O": 89}}, {"branches": 4, "range_cm-1": [1018, 1068], "kinetic_energy_percent": {"O": 56, "S": 34, "H": 10}}, {"branches": 8, "range_cm-1": [1078, 1179], "kinetic_energy_percent": {"H": 41, "O": 35, "S": 24}}, {"branches": 4, "range_cm-1": [1200, 1265], "kinetic_energy_percent": {"O": 54, "S": 42}}, {"branches": 4, "range_cm-1": [1627, 1659], "kinetic_energy_percent": {"H": 96}}, {"branches": 4, "range_cm-1": [1671, 1684], "kinetic_energy_percent": {"H": 96}}, {"branches": 4, "range_cm-1": [2528, 2675], "kinetic_energy_percent": {"H": 89, "O": 10}}, {"branches": 4, "range_cm-1": [2858, 2968], "kinetic_energy_percent": {"H": 90, "O": 10}}, {"branches": 4, "range_cm-1": [2982, 3019], "kinetic_energy_percent": {"H": 97}}], "zero_point_energy_meV_per_atom": 155.6, "vibrational_free_energy_meV_per_atom": {"50 K": 155, "100 K": 154, "200 K": 148, "298 K": 136, "600 K": 76, "1000 K": -46}, "vibrational_entropy_J_per_K_mol_atoms": {"50 K": 1.2, "100 K": 3.8, "200 K": 8.9, "298 K": 13.4, "600 K": 24.2, "1000 K": 34.3}, "isochoric_heat_capacity_J_per_K_mol_atoms": {"50 K": 2.4, "100 K": 5.4, "200 K": 9.6, "298 K": 12.7, "600 K": 18.2, "1000 K": 21.2}, "isochoric_specific_heat_at_298_K_J_per_g_K": 1.04, "mean_on_site_force_constant_N_per_m": {"Li": 67, "H": 202, "S": 1267, "O": 429}, "rms_displacement_along_one_axis_at_298_K_Å": null, "rms_displacement_along_one_axis_at_0_K_Å": null, "rms_displacement_by_axis_at_298_K_Å": null}, "structure": {"cell": {"a": 8.425, "b": 8.345, "c": 5.622}, "sites": [["Li", "4a", 0.1989, 0.0825, 0], ["H", "4a", 0.01, 0.1793, 0.4846], ["H", "4a", 0.0926, 0.6471, 0.923], ["H", "4a", 0.1003, 0.3388, 0.3594], ["S", "4a", 0.1891, 0.9361, 0.5024], ["O", "4a", 0.0133, 0.2995, 0.4678], ["O", "4a", 0.0221, 0.9887, 0.5301], ["O", "4a", 0.1984, 0.7753, 0.4032], ["O", "4a", 0.2319, 0.554, 0.8396], ["O", "4a", 0.2322, 0.4427, 0.2392]], "relaxed_in": "r²SCAN", "starting_structure": "a calculated one from the Materials Cloud three-dimensional crystals database, as copied in the data set Massive Atomic Diversity"}, "ground_state": {"method": "r²SCAN", "program": "dft", "energy_above_hull_meV_per_atom": 10, "magnetic_order": "none"}, "notes_on_the_results": {"notes": ["The zone's boundary is listed only where a wave doubles the cell. The softest mode there has 67% of its kinetic energy on O and 26% on S. O moves furthest.", "A mode at Γ or on the zone's boundary is too soft, beside the calculation's noise, to be sure of its frequency or that it's real, so the displacements are unsettled and may be far off, and the sums at 50 to 200 K are less sure than the rest."]}, "run_times": {"this_property": ["r²SCAN single point (40 atoms, 32 k-points): 30 s on 4 vCPUs (AMD EPYC).", "r²SCAN single point, 271 runs: from 8 s (40 atoms, 32 k-points) to 21 s (80 atoms, 16 k-points) on 16 vCPUs, summing to 64 min.", "r²SCAN DFPT permittivity and Born charges with their ground state (40 atoms, 24 k-points, further k-points of its own for the field's response): 62 s on 4 vCPUs (AMD EPYC).", "phonopy, phonon spectrum and thermal properties from given force constants (40 atoms): 11 s on 4 vCPUs (AMD EPYC).", "phonopy, phonon density of states from given force constants (40 atoms): 5 s on 4 vCPUs (AMD EPYC).", "phonopy, phonon dispersion from given force constants (40 atoms): 2 s on 4 vCPUs (AMD EPYC).", "Together these used 17 vCPU-hours."]}}